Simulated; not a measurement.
{"formula": "Ag7AlF12", "space_group": "P-1", "property": "electronic permittivity and Born charges", "method": {"name": "HSE06 perturbation theory, with the ions held, on the structure from r²SCAN, in its magnetic order", "program": "dft", "known_error": "In our tests of HSE06 on 15 magnetic insulators, beside four in which it gave no value or didn't finish, the electronic permittivity was typically 6% from the measured one, and no crystal's mean error was much over 10%, except in two compounds of Eu, whose values were 20 and 51% too high, but no tested crystal had a moment on a 4d or 5d metal."}, "notes": ["The indices and the reflectance, at normal incidence, hold well below the gap and above the vibrations, and the polarisability is by Clausius and Mossotti's relation. A single permittivity is a mean over directions, and the single index and the reflectance follow from the mean electronic permittivity. The principal indices are listed lowest first, and the birefringence is their spread.", "Tensors have x along a and y in the plane of a and b, and a Born tensor is that of the atom at its site's listed position, with a row for each direction of the field. An element's sites are numbered in the structure's order.", "The structure's stability wasn't tested in HSE06.", "The remaining notes are on the crystal's structure and ground state.", "r²SCAN can choose the wrong magnetic order, or give one to a crystal that really has none."], "caution": "Some of these results are doubtful; see the notes after them.", "structure": {"cell": {"a": 5.931, "b": 6.914, "c": 8.075, "alpha": 105.81, "beta": 100.43, "gamma": 114.91}, "sites": [["Ag", "1a", 0, 0, 0], ["Ag", "2i", 0.2128, 0.4939, 0.8612], ["Ag", "2i", 0.2727, 0.4972, 0.3953], ["Ag", "2i", 0.4909, 0.9732, 0.7507], ["Al", "1b", 0, 0, 0.5], ["F", "2i", 0.028, 0.7476, 0.5017], ["F", "2i", 0.1639, 0.1422, 0.7472], ["F", "2i", 0.196, 0.6566, 0.1779], ["F", "2i", 0.1985, 0.8097, 0.8923], ["F", "2i", 0.3179, 0.1313, 0.4716], ["F", "2i", 0.4012, 0.3308, 0.1473]], "relaxed_in": "r²SCAN", "starting_structure": "a calculated one from the Alexandria database"}, "values": {"electronic_permittivity": 4.63, "refractive_index": 2.15, "principal_refractive_indices": [1.657, 2.257, 2.459], "birefringence": 0.802, "reflectance_below_the_gap": 0.133, "electronic_polarisability_Å3_per_formula_unit": 35.5, "electronic_permittivity_tensor": [[5.94, 0.3, 0.01], [0.3, 4.93, 0.75], [0.01, 0.75, 3.01]], "born_charges_e": [{"site": "Ag1", "mean": 1.15, "tensor": [[1.15, -0.47, -0.4], [0.56, 1.34, -0.62], [0.08, 0.15, 0.96]]}, {"site": "Ag2", "mean": 2.33, "tensor": [[2.98, -0.29, -0.35], [0.93, 2.49, 0.04], [0.14, 0.3, 1.54]]}, {"site": "Ag3", "mean": 1.38, "tensor": [[1.41, 0.06, -0.02], [0.14, 1.37, 0.16], [-0.04, -0.08, 1.36]]}, {"site": "Ag4", "mean": 1.32, "tensor": [[1.3, 0.12, -0.08], [0.14, 1.35, -0.07], [-0.06, -0.1, 1.31]]}, {"site": "Al", "mean": 3.24, "tensor": [[2.97, -0.02, -0.2], [0.11, 3.3, 1.19], [0.04, -0.03, 3.44]]}, {"site": "F1", "mean": -1.29, "tensor": [[-1.21, 0.03, 0.02], [0.05, -1.43, -0.34], [-0.07, -0.06, -1.22]]}, {"site": "F2", "mean": -1.4, "tensor": [[-0.98, 0.49, 0.19], [0.34, -1.76, -0.58], [0.13, -0.28, -1.47]]}, {"site": "F3", "mean": -1.23, "tensor": [[-1.53, -0.17, -0.05], [-1.53, -1.21, 0.24], [-0.42, 0.02, -0.96]]}, {"site": "F4", "mean": -0.96, "tensor": [[-0.86, 0.53, -0.03], [-0.29, -1.18, 0.3], [-0.12, -0.03, -0.85]]}, {"site": "F5", "mean": -1.21, "tensor": [[-1.28, -0.23, 0.09], [-0.21, -1.26, -0.29], [0.17, 0.02, -1.1]]}, {"site": "F6", "mean": -1.13, "tensor": [[-1.89, -0.3, 0.53], [0.09, -0.68, 0.26], [0.2, 0.14, -0.81]]}]}, "ground_state": {"method": "r²SCAN", "program": "dft", "energy_above_hull_meV_per_atom": 18, "magnetic_order": "antiferromagnetic"}, "notes_on_the_results": {"notes": ["Where the gap without exact exchange is narrow or closed, as it is here, HSE06's electronic permittivity can be far off.", "The remaining notes are on the crystal's structure and ground state.", "The crystal's relaxation began in space group R-3 with 20 atoms in the primitive cell, and didn't keep that symmetry.", "Without a U, the gap in r²SCAN of a compound with moments on an open d shell can be several times too narrow."]}, "run_times": {"this_property": ["HSE06 single point (40 atoms, 18 k-points, spin-polarised): 2.2 min on 16 vCPUs (Intel Xeon).", "HSE06 DFPT permittivity and Born charges with their ground state (40 atoms, 18 k-points, further k-points of its own for the field's response, spin-polarised): 53 min on 32 vCPUs (AMD EPYC).", "Together these used 29 vCPU-hours."]}}